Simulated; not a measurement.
{"formula": "Ti4AgIn", "space_group": "Cmmm", "property": "magnetic ground state among collinear orders", "method": {"name": "r²SCAN", "program": "dft", "known_error": "On metals with no moment on V to Ni or in an f shell in our tests, it told rightly whether a magnet has a net moment or is an antiferromagnet in 4 of 7, gave moments to 7 of 18 that have no magnetic order, and made weak magnets' moments several times too large. Its competing phases and elements may have used any of our builds. Put on one zero, their energies agreed within 0.13 meV per atom in nine of ten, but about one magnetic run in fifty ended in another state."}, "structure": {"cell": {"a": 3.997, "b": 13.355, "c": 3.995}, "sites": [["Ti", "4i", 0, 0.3238, 0], ["Ti", "4j", 0, 0.1752, 0.5], ["Ag", "2a", 0, 0, 0], ["In", "2c", 0.5, 0, 0.5]], "relaxed_in": "r²SCAN", "starting_structure": "a calculated one from the Alexandria database"}, "values": {"magnetic_order": "none", "kind_of_order_is_decided_in_this_method": true, "net_moment_μB_per_formula_unit": 0.0}, "ground_state": {"method": "r²SCAN", "program": "dft", "energy_above_hull_meV_per_atom": 8}, "notes_on_the_results": {"notes": ["No lower state came from starting with parallel spins."]}}